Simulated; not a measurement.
{"formula": "Na2Ca3Al2F14", "space_group": "I2_13", "property": "relaxed structure and formation energy", "method": {"name": "r²SCAN", "program": "dft", "known_error": "On oxides and halides in our tests, it missed measured formation enthalpies by 0.07 eV per atom and volumes by 1% on average. Its competing phases and elements may have used any of our builds. Put on one zero, their energies agreed within 0.13 meV per atom in nine of ten, but about one magnetic run in fifty ended in another state."}, "notes": ["A learned potential took the relaxation's first steps, and DFT finished it. No distortion of lower symmetry was looked for, except any that an order of spins or orbitals brings, so the crystal may be unstable against one.", "The hull is built from a list of measured and predicted phases of these elements, in the same method. Most of those were relaxed by a learned potential and then loosely by DFT, which in a few left the potential's cell as it was.", "A label such as F1 counts that element's sites, in the structure's order.", "The formation energy is relative to bcc Na, fcc Ca, fcc Al and F₂ molecules.", "Our list of phases has no other structure of this formula, so none was compared.", "The gap of a halide in r²SCAN is typically 25 to 35% too narrow, by our tests."], "values": {"formation_energy_eV_per_atom": -3.887, "energy_above_hull_meV_per_atom": 0, "cohesive_energy_eV_per_atom": 5.22, "band_gap_eV": 8.23, "gap_is_direct": false, "least_direct_gap_eV": 8.28, "density_g_per_cm3": 3.04, "volume_Å3_per_atom": 12.64, "magnetic_order": "none", "dimensions_of_bonding": 3, "is_polar": false, "nearest_neighbours_Å": {"Al–F": 1.79, "Na–F": 2.19, "Ca–F": 2.31}, "neighbours": {"Na": "7 F (1 at 2.19, 3 at 2.35 and 3 at 2.54 Å)", "Ca": "8 F at 2.31 to 2.46 Å", "Al": "6 F (3 at 1.79 and 3 at 1.83 Å) [AlF₆ octahedron]", "F1": "1 Na at 2.19 Å and 3 Ca at 2.31 Å", "F2": "1 Al at 1.83 Å, 2 Na at 2.35 and 2.54 Å and 1 Ca at 2.35 Å", "F3": "1 Al at 1.79 Å and 2 Ca at 2.32 and 2.46 Å"}, "shortest_distances_of_other_pairs_Å": {"Na–Al": 2.88, "Ca–Al": 3.37, "Na–Ca": 3.56, "Na–Na": 3.79, "Ca–Ca": 3.87}, "lowest_mixture_of_other_formulas": [{"formula": "NaCaAlF6", "space_group": "P321", "share_of_atoms": 0.857, "formation_energy_eV_per_atom": -3.828, "structure_is_from": "the Materials Project"}, {"formula": "CaF2", "space_group": "Fm-3m", "share_of_atoms": 0.143, "formation_energy_eV_per_atom": -4.245, "structure_is_from": "the Materials Project"}], "energy_above_that_mixture_meV_per_atom": 0}, "measured": ["Measured at an unlisted temperature: a = 10.257 Å (Courbion and Ferey, Journal of Solid State Chemistry, 1988; COD 1000236). The relaxed volume is 1.6% smaller. In the measured cell, the relaxed fractional coordinates put every atom within 0.04 Å of its measured place.", "Measured: density 2.974 g/cm³ (verneite, from unit cell and empirical formula of natural sample, X-ray density).", "Measured: volume 12.85 Å³/atom (diffraction)."], "structure": {"cell": {"a": 10.201}, "sites": [["Na", "8a", 0.0844, 0.0844, 0.0844], ["Ca", "12b", 0.4663, 0, 0.25], ["Al", "8a", 0.2472, 0.2472, 0.2472], ["F", "8a", 0.4605, 0.4605, 0.4605], ["F", "24c", 0.1194, 0.136, 0.3058], ["F", "24c", 0.1364, 0.3631, 0.8142]], "relaxed_in": "r²SCAN", "before_relaxation": {"source": "a measured one from the Crystallography Open Database", "space_group": "I2_13", "cell": {"a": 10.257}, "sites": [["Na", "8a", 0.0847, 0.0847, 0.0847], ["Ca", "12b", 0.4667, 0, 0.25], ["Al", "8a", 0.2482, 0.2482, 0.2482], ["F", "8a", 0.4614, 0.4614, 0.4614], ["F", "24c", 0.1206, 0.1387, 0.3062], ["F", "24c", 0.136, 0.3627, 0.8127]]}}, "notes_on_the_results": {"notes": ["Through its 7 F, Na shares a face with 1 Al, edges with 3 Na and 3 Ca, and corners with 3 Ca and 3 Al. Through its 8 F, Ca shares edges with 2 Na, 4 Ca and 2 Al, and corners with 2 Na and 2 Al. Through its 6 F, Al shares a face with 1 Na, edges with 3 Ca, and corners with 3 Na and 3 Ca.", "The relaxed crystal is itself among the listed phases, one from the Materials Project, and the Materials Project or the COD lists a sample in its space group.", "No moments survive from a start with parallel spins.", "The band gap is indirect, from H to Γ. The least direct gap lies at Γ."]}, "run_times": {"relaxation_and_ground_state": ["The learned potential PET-MAD, first guess at the structure, which DFT may not use (42 atoms): 17 s on 4 vCPUs (AMD EPYC).", "r²SCAN single point (42 atoms, 3×3×3 k-mesh, spin-polarised): 33 s on 4 vCPUs (AMD EPYC).", "r²SCAN single point (42 atoms, 5×5×5 k-mesh): 15 s on 16 vCPUs (AMD EPYC).", "r²SCAN relaxation (42 atoms, 3×3×3 k-mesh, 4 steps): 11 s on 16 vCPUs (AMD EPYC).", "r²SCAN single point with band energies, 2 runs (42 atoms, 3×3×3 k-mesh): 15 s (bands at 14 k-points) and 18 s (bands at 25 k-points) on 16 vCPUs (AMD EPYC).", "Together these used 19 vCPU-minutes."]}}